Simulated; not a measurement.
{"formula": "RbReF8", "space_group": "P4/nmm", "property": "refractive index and optical absorption", "method": {"name": "r²SCAN by independent particles, moved to HSE06's gap, without excitons, local fields, phonons or spin–orbit coupling", "program": "dft", "known_error": "In our tests on 54 crystals with direct gaps over 1.2 eV, it missed the refractive index measured below the gap by 3% on average, while Abbe numbers were about a quarter too high, and absorption near the edge was often only half the measured."}, "notes": ["If p, d or f levels of Re form a band edge, spin–orbit coupling mixes them, which can brighten a weak or forbidden transition, though not one that parity forbids, and can shrink the spread between polarisations.", "The onsets share the error of HSE06's gap. We have no test on such crystals, and in our tests on other compounds of early transition metals HSE06 was usually wider than the measured gap, mostly an edge of absorption, by 0.4 to 1.0 eV.", "The remaining notes are on the crystal's structure and ground state.", "The gap of a halide in r²SCAN is typically 25 to 35% too narrow, by our tests."], "values": {"refractive_index_at_long_wavelengths": 1.67, "electronic_permittivity": 2.8, "refractive_index_at_589_nm": 1.7, "refractive_index_at_589_nm_by_polarisation": {"across c": 1.72, "along c": 1.67}, "birefringence_at_long_wavelengths": 0.043, "birefringence_at_589_nm": 0.043, "abbe_number": 30, "onset_of_direct_absorption_at_1_per_μm_eV": 4.1, "onset_above_band_gap_eV": 0.43, "onset_of_direct_absorption_at_10_per_μm_eV": 4.76, "direct_absorption_at_589_nm_per_μm": 0, "efficiency_of_an_ideal_solar_cell_0.5_μm_thick_by_direct_absorption_percent": 0.1}, "structure": {"origin_choice": 2, "cell": {"a": 7.526, "c": 5.023}, "sites": [["Rb", "2a", 0.75, 0.25, 0], ["Re", "2c", 0.25, 0.25, 0.391], ["F", "8i", 0.25, 0.0374, 0.5913], ["F", "8j", 0.1004, 0.1004, 0.183]], "relaxed_in": "r²SCAN", "starting_structure": "a guess, made by putting other elements into another crystal's structure, and relaxing or resizing it with learned potentials"}, "ground_state": {"method": "r²SCAN", "program": "dft", "energy_above_hull_meV_per_atom": 0, "magnetic_order": "none"}, "notes_on_the_results": {"notes": ["Every transition is moved up by 1.43 eV, which makes the least direct gap 3.70 eV, as in HSE06. The band gap in HSE06 is 3.67 eV, and without phonons nothing is absorbed between the two.", "The transition across r²SCAN's least direct gap, at Γ, is forbidden or nearly so: its Kane energy 2|p|²/m is under 0.01 eV. The first transition at that point whose mean Kane energy is 1 eV or more lies 2.37 eV higher.", "Direct absorption that is under 1 per μm, but can still matter in a thick piece, begins at the least direct gap of 3.70 eV.", "Some polarisation reaches 1 per μm at 4.09 eV, and at 4.44 eV all of them do, a spread of 0.35 eV. By axis, it is first reached at 4.09 eV across c and 4.44 eV along c. In between, the strongest absorption falls back to 1.3 per μm, at 4.42 eV.", "Up to 11 eV, the mean ε₂, smoothed by 0.1 eV, has 6 peaks, of which the lowest in energy and the most prominent are 1.4 at 4.9 eV, 4.7 at 5.9 eV, 4.4 at 9.6 eV and 5.1 at 10.6 eV."]}, "run_times": {"this_property": ["HSE06 single point with band energies (20 atoms, 45 k-points, bands at 5 k-points): 14 s on 16 vCPUs (AMD EPYC).", "r²SCAN single point with independent-particle optics (20 atoms, 54 k-points, 151 bands, k·p interpolation between the k-points): 94 s on 4 vCPUs (Intel Xeon).", "r²SCAN single point with independent-particle optics (20 atoms, 54 k-points, 1 k-point for the optics, 39 empty bands): 23 s on 4 vCPUs (Intel Xeon).", "Together these used 12 vCPU-minutes."]}}